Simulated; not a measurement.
{"formula": "Ni2NbAl", "space_group": "Fm-3m", "property": "plasma frequency and Fermi velocity", "method": {"name": "r²SCAN", "program": "The DFT code and BoltzTraP2 26.3.1", "known_error": "In our tests on 28 metals, its plasma frequencies missed the measured ones by 13% in the median and were mostly too high, most of all in the magnets Fe and FeSn, at 1.7 and 2.6 times the measured."}, "notes": ["BoltzTraP2 interpolated the bands from 145 irreducible k-points. The sums over the Fermi surface are at 300 K, without spin–orbit coupling. The plasma frequency is Drude's, unscreened. All electrons are taken to have one mean free path λ, which isn't calculated. Correlations that make electrons heavier are left out.", "The remaining notes are on the crystal's structure and ground state.", "A real form can lie above another if it is made at high pressure or temperature. DFT can also misrank two forms, as r²SCAN puts rutile above anatase, and hcp Co above bcc."], "structure": {"cell": {"a": 5.948}, "sites": [["Ni", "8c", 0.25, 0.25, 0.25], ["Nb", "4a", 0, 0, 0], ["Al", "4b", 0.5, 0.5, 0.5]], "relaxed_in": "r²SCAN", "starting_structure": "a calculated one from the Materials Project"}, "values": {"plasma_frequency_eV": 3.89, "rms_fermi_velocity_1e5_m_per_s": 3.74, "resistivity_times_mean_free_path_1e-16_ohm_m2": 12.5}, "ground_state": {"method": "r²SCAN", "program": "dft", "energy_above_hull_meV_per_atom": 19, "magnetic_order": "none"}, "notes_on_the_results": {"notes": ["The remaining notes are on the crystal's structure and ground state.", "The crystal lies 19 meV per atom above another structure of this formula, one from Alexandria in space group P6_3/mmc."]}, "run_times": {"this_property": ["r²SCAN single point with band energies, 3 runs (4 atoms, 1,024 k-points): from 3 s (bands at 56 k-points) to 7 s (bands at 320 k-points) on 4 vCPUs (AMD EPYC), summing to 14 s.", "BoltzTraP2, band interpolation and Boltzmann transport, 2 runs (4 atoms, 4 bands): 6 s (56 irreducible k-points) and 6 s (145 irreducible k-points) on 4 vCPUs (Intel Xeon).", "Together these used 1.7 vCPU-minutes."]}}